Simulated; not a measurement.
{"formula": "Na4Pt3RhO8", "space_group": "C2/m", "property": "magnetic ordering temperature, exchange couplings and magnons", "method": {"name": "r²SCAN fit to collinear orders' energies, with a classical Monte Carlo", "program": "The DFT code and UppASD 6.0.2", "known_error": "On insulators in our tests, it came within a quarter of the measured ordering temperature for 8 of 17, and was mostly too high."}, "notes": ["These values belong to the calculated collinear order, which may well not be the real one, and another order would have others.", "The couplings are from the energies of collinear orders, with the relaxed crystal held. 10 runs were made, in cells of up to 32 atoms. The k-meshes have 48 to 64 points.", "They are fitted to E = −Σ J e·e over pairs of unit vectors, so a positive J favours parallel spins. There are 5 couplings, out to 8.5 Å, which take in those of longer bonds. They have as many terms as there are energies, so nothing tests the fit.", "The model leaves out anisotropy, which can hold a collinear order against a small gain.", "The Curie–Weiss temperature is much rougher than an ordering temperature, and can have the wrong sign where couplings compete.", "A coupling's neighbours are the number of such pairs that an atom of its first site has, on average.", "With the same couplings, quantum spins S would have mean-field and Curie–Weiss temperatures (S + 1)/S times as large as these classical ones.", "The values leave out spin–orbit coupling.", "The remaining notes are on the crystal's structure and ground state.", "The magnetic orders were compared without spin–orbit coupling, which is strong on Rh, and can change which is lowest.", "r²SCAN can choose the wrong magnetic order, or give one to a crystal that really has none."], "caution": "Some of these results are doubtful; see the notes after them.", "structure": {"cell": {"a": 11.808, "b": 6.092, "c": 5.96, "beta": 115.17}, "sites": [["Na", "2a", 0, 0, 0], ["Na", "2b", 0, 0.5, 0], ["Na", "4f", 0.25, 0.25, 0.5], ["Pt", "2c", 0, 0, 0.5], ["Pt", "4e", 0.25, 0.25, 0], ["Rh", "2d", 0, 0.5, 0.5], ["O", "4i", 0.1849, 0, 0.7506], ["O", "4i", 0.3197, 0, 0.2433], ["O", "8j", 0.0391, 0.2506, 0.3211]], "relaxed_in": "r²SCAN", "starting_structure": "a calculated one from the Alexandria database"}, "values": {"neel_temperature_K": null, "mean_field_temperature_K": null, "curie_weiss_temperature_K": -16, "model_keeps_the_order": false, "magnon_bandwidth_meV": null, "mean_spins_with_what_they_induce_μB": {"Rh": 1.0}, "chief_couplings": [{"pair": "Rh–Rh", "distance_Å": 5.96, "neighbours": 2, "spins": "parallel", "J_meV": 0.2}, {"pair": "Rh–Rh", "distance_Å": 6.09, "neighbours": 2, "spins": "opposed", "J_meV": -2.72}, {"pair": "Rh–Rh", "distance_Å": 6.64, "neighbours": 4, "spins": "half opposed", "J_meV": 0.14}, {"pair": "Rh–Rh", "distance_Å": 7.05, "neighbours": 4, "spins": "half opposed", "J_meV": -0.01}, {"pair": "Rh–Rh", "distance_Å": 8.52, "neighbours": 4, "spins": "opposed", "J_meV": 0.11}]}, "ground_state": {"method": "r²SCAN", "program": "dft", "energy_above_hull_meV_per_atom": 78, "magnetic_order": "antiferromagnetic"}, "notes_on_the_results": {"notes": ["All of one atom's couplings add up to: Rh +5.40 meV. In such a sum each counts as positive where it favours this order. In the model, parallel spins lie 4.7 meV per spin above this order, with the structure held.", "Cooled in UppASD, the model ends in a spiral or canted state, 0.05 meV per spin below this order. That gain is 1.8% of the cooled state's energy. In that state the Rh–Rh pairs at 5.96 Å that are parallel in this order have a mean cosine of −1.00, and the Rh–Rh pairs at 8.52 Å that are opposed in this order have a mean cosine of +1.00.", "In a classical Monte Carlo (UppASD) the cooled state orders at 2.4 K, against 21 K in mean field. Since that state isn't the collinear order that was calculated, neither of its temperatures is given as a value. In two directions or three the order has next to no stiffness against a slow twist, since its couplings are weak there, or cancel. The Monte Carlo's figure then rests on what little holds the order together, and on the shape of the sample that was simulated, so it isn't given as a value. Whether and where the real crystal orders would also depend on quantum fluctuations and on the anisotropy, which is left out.", "The remaining notes are on the crystal's structure and ground state.", "The ground state's band edges weren't searched for again with spin–orbit coupling, so its gap with that may be too wide.", "Without a U, the gap in r²SCAN of a compound with moments on an open d shell can be several times too narrow."]}, "run_times": {"this_property": ["r²SCAN single point, 10 runs (32 atoms, spin-polarised): from 21 s (64 k-points) to 50 s (60 k-points) on 16 vCPUs (Intel Xeon), summing to 5.6 min.", "UppASD, classical Heisenberg Monte Carlo temperature scan with the model's ground state (2 spins and 16 couplings per cell, supercells of some thousands of spins): 38 s on 16 vCPUs (Intel Xeon).", "Together these used 1.7 vCPU-hours."]}}